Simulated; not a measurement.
{"material": "amorphous Si₇₆N₂₄ at 2.488 g/cm³", "nominal_atomic_percent": {"N": 24.0, "Si": 76.0}, "how_its_cells_were_made": "Learned potentials (NEPs) cooled 6 melts of about 100 atoms (starting temperature 2900 to 3400 K) at 5 to 22 K/ps, at the stated density. Of several coolings of each, the amorphous one of lowest energy was annealed by the learned potential PET-MAD. The amorphous ones were 6 from NEP89. VASP, in r²SCAN+rVV10 without spin, then relaxed each glass's atoms at 0 K. Springs hindered gas molecules from forming while it was hot. The density is an input. So fast a quench leaves far more dangling bonds than a real film has, and the composition may really crystallise or unmix.", "cell": "Number 3 of 6. One cell's values scatter about the glass's.", "atoms_in_the_cell": {"N": 24, "Si": 76}, "structure": {"method": "A learned potential's quench, last relaxed in r²SCAN+rVV10 by our DFT code.", "cubic_cell_side_angstrom": 11.814, "positions_angstrom": {"N": [[7.63, 8.49, 6.07], [0.77, 9.78, 1.97], [7.62, 10.95, 0.53], [9.74, 2.49, 0.73], [2.07, 2.17, 3.64], [0.39, 0.07, 3.65], [1.35, 1.14, 6.16], [5.89, 9.26, 11.02], [4.93, 11.69, 0.27], [3.21, 9.51, 0.48], [3.24, 9.64, 3.28], [11.09, 1.88, 7.96], [1.44, 4.55, 2.47], [3.79, 10.66, 9.7], [0.51, 1.97, 1.37], [5.23, 9.54, 7.36], [11.08, 1.01, 10.66], [5.94, 6.32, 10.6], [4.15, 8.0, 9.39], [1.4, 0.24, 8.85], [10.2, 9.85, 3.62], [2.57, 0.12, 1.88], [7.04, 8.02, 8.79], [10.46, 11.63, 1.43]], "Si": [[10.95, 1.26, 0.57], [4.56, 3.05, 1.75], [1.08, 11.5, 5.24], [8.08, 2.02, 1.03], [6.81, 1.88, 4.86], [4.25, 7.06, 5.11], [1.33, 1.09, 2.61], [4.44, 10.22, 11.29], [7.15, 4.15, 5.49], [4.79, 1.47, 7.92], [4.59, 5.25, 10.17], [9.92, 5.41, 2.76], [6.51, 2.32, 2.63], [0.89, 7.37, 4.2], [6.54, 7.36, 3.11], [1.67, 2.57, 5.26], [2.91, 2.02, 10.91], [6.98, 9.19, 4.56], [3.76, 0.97, 0.96], [11.68, 3.92, 5.48], [10.14, 2.42, 6.55], [1.75, 8.85, 7.5], [11.19, 4.36, 10.07], [0.25, 5.23, 3.6], [7.26, 5.82, 11.62], [5.11, 5.09, 6.14], [9.5, 9.19, 10.09], [11.81, 11.49, 9.77], [10.17, 10.64, 8.31], [10.25, 7.13, 1.18], [4.65, 1.21, 5.49], [8.95, 7.4, 5.68], [3.04, 7.85, 3.2], [6.96, 9.2, 7.52], [0.92, 7.76, 9.37], [6.75, 0.8, 9.2], [8.67, 0.64, 5.62], [7.55, 9.41, 11.61], [0.45, 8.38, 0.97], [2.45, 10.25, 1.87], [11.34, 10.74, 2.66], [4.87, 9.31, 5.66], [4.53, 3.94, 8.17], [6.57, 0.4, 11.71], [4.81, 3.32, 11.31], [8.53, 3.93, 7.35], [0.7, 3.74, 1.11], [10.39, 2.23, 9.56], [3.79, 3.47, 5.21], [2.14, 7.01, 6.14], [5.77, 7.9, 9.94], [8.7, 11.69, 1.69], [8.6, 7.29, 9.21], [3.0, 6.95, 10.26], [3.32, 10.7, 4.72], [7.92, 7.61, 1.25], [9.47, 6.08, 7.51], [11.69, 9.95, 6.57], [11.53, 5.99, 8.49], [3.86, 9.42, 8.46], [2.76, 7.78, 0.72], [8.08, 2.71, 9.32], [2.22, 3.59, 8.39], [8.68, 10.75, 3.88], [11.72, 9.33, 10.77], [8.08, 5.87, 4.13], [8.05, 11.33, 7.67], [0.98, 1.55, 7.8], [1.64, 4.02, 10.74], [10.19, 4.15, 0.89], [7.14, 3.51, 11.3], [10.79, 8.65, 4.81], [9.64, 5.86, 11.09], [2.82, 3.65, 3.1], [3.11, 0.39, 9.28], [1.16, 5.1, 7.01]]}}, "density": {"method": "It's an input.", "g_per_cm3": 2.49}, "pressure": {"method": "The static pressure at that density, in r²SCAN+rVV10 by our DFT code.", "known_error": "It was within 1.5 GPa of VASP's in 19 films. It depends on the quench, and isn't a prediction of a deposited film's stress.", "gpa": 0.9}, "thermal_conductivity": {"method": "Calculated by the harmonic theory of Allen and Feldman, in r²SCAN+rVV10 without spin, by our plane-wave PAW DFT code. That relaxed the cell's atoms again at its volume, to 0.003 eV/Å, and found its force constants by perturbation theory, at 500 eV and the k-point (¼, ¼, ¼). They were interpolated to 4×4×4 wavevectors, with the long-ranged forces of the Born charges. A mode's diffusivity sums its couplings to the others by the heat flux, and we gave that sum's delta function a Gaussian's standard deviation of 1.3 meV, which is four spacings of the lower half of the modes. The modes have Bose–Einstein statistics, and the structure is frozen at every temperature. Anharmonicity, the long free paths of sound waves, any electrons' heat and a film's interfaces are left out.", "known_error": "It failed its check, and can read far too low. For 17 films of silicon nitride, silicon and carbon at room temperature, it gave a median 0.7 of the measured value, and 0.4 to 1.0 for eight in ten. It told them apart no better than one constant does. Hydrogenated silicon came out at a third of the measured value, and a bulk diamond-like carbon at under a tenth. Three carbon films read 0.8 to 1.5 at room temperature, and 0.4 to 0.9 at 100 K.", "cautions": ["Some of these results are doubtful; see the notes after them."], "at_300_k_w_per_m_k": 0.8, "along_x_y_and_z_at_300_k_w_per_m_k": [0.853, 0.718, 0.83], "by_temperature_w_per_m_k": {"100 K": 0.425, "150 K": 0.591, "200 K": 0.694, "250 K": 0.758, "300 K": 0.8, "400 K": 0.85, "500 K": 0.876, "600 K": 0.892}, "notes_on_the_results": {"cautions": ["In this cell, halving or doubling the Gaussian changes the value at 100 K by 13%."]}}, "dielectric_response": {"method": "Perturbation theory in r²SCAN+rVV10 by our DFT code, on a shifted 2×2×2 mesh, with the ions' part from the harmonic modes at Γ. One soft mode can dominate that part in a cell.", "known_error": "These weren't checked against measurements, and defect levels in a quenched cell's gap can inflate them. In 16 cells the electronic constant was a median 7% above that of a method in VASP, and the static one 11%.", "electronic_dielectric_constant": 13.4, "static_dielectric_constant": 16.4, "mean_born_charges_e": {"N": -3.4, "Si": 1.07}}, "run_times": ["r²SCAN+rVV10 relaxation, perturbation theory with a field and Allen–Feldman sums in our DFT code (100 atoms): 710 s on 16 vCPUs (AMD EPYC)."]}